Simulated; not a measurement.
{"formula": "Ni7Sn2SiP2", "space_group": "I4/mmm", "property": "electric field gradients and quadrupole couplings", "method": {"name": "r²SCAN", "program": "our DFT code", "known_error": "In our tests on 74 crystals, 83 quadrupole couplings of various elements lay typically 10% from the measured ones, and within 25% four times in five, though small ones can be far off."}, "notes": ["The gradients are for atoms at rest. Vzz is the tensor's principal value of largest size. A coupling is the size of eQVzz/h, for the isotope's tabulated quadrupole moment Q (Stone, IAEA, INDC(NDS)-0833, 2021). A site's number counts its element's sites in the structure's order.", "Spin–orbit coupling is left out, which can move the gradients at and beside Sn. In our tests it moved some heavy elements' by next to nothing, and Bi's in Bi₂Se₃ by over half."], "caution": "Some of these results are doubtful; see the notes after them.", "values": {"sites": {"Ni1": {"Vzz_1e21_V_per_m2": -4.16, "asymmetry": 0.0, "Vzz_axis": "along c", "isotope": "61Ni", "quadrupole_coupling_size_MHz": 16.3, "highest_NQR_line_MHz": 8.14}, "Ni2": {"Vzz_1e21_V_per_m2": -3.19, "asymmetry": 0.0, "Vzz_axis": "along c (towards a neighbouring P)", "isotope": "61Ni", "quadrupole_coupling_size_MHz": 12.5, "highest_NQR_line_MHz": 6.25}, "Ni3": {"Vzz_1e21_V_per_m2": -0.63, "asymmetry": 0.25, "Vzz_axis": "at right angles to c", "isotope": "61Ni", "quadrupole_coupling_size_MHz": 2.48, "highest_NQR_line_MHz": 1.25}, "Sn": {"Vzz_1e21_V_per_m2": 7.72, "asymmetry": 0.0}, "Si": {"Vzz_1e21_V_per_m2": -0.09, "asymmetry": 0.0}, "P": {"Vzz_1e21_V_per_m2": -4.08, "asymmetry": 0.0}}}, "structure": {"cell": {"a": 3.511, "c": 27.652}, "sites": [["Ni", "2a", 0, 0, 0], ["Ni", "4e", 0, 0, 0.1883], ["Ni", "8g", 0, 0.5, 0.0625], ["Sn", "4e", 0, 0, 0.2891], ["Si", "2b", 0, 0, 0.5], ["P", "4e", 0, 0, 0.1102]], "relaxed_in": "r²SCAN", "starting_structure": "a calculated one from the Alexandria database"}, "ground_state": {"method": "r²SCAN", "program": "our DFT code", "energy_above_hull_meV_per_atom": 93, "magnetic_order": "none"}, "notes_on_the_results": {"notes": ["By Löwdin's projections, Ni1's d orbitals hold 8.91 electrons, and dxy + dx²−y² − (dxz + dyz)/2 − dz² is −0.08, with z along the axis of Vzz; Ni2's d orbitals hold 8.92 electrons, and dxy + dx²−y² − (dxz + dyz)/2 − dz² is +0.09, with z along the axis of Vzz; Ni3's d orbitals hold 8.85 electrons, and dxy + dx²−y² − (dxz + dyz)/2 − dz² is +0.10, with z along the axis of Vzz. These counts move charge from anions to cations, so they compare only between sites with like neighbours, and to about 0.03 electron. A positive imbalance makes Vzz more positive, but uneven p orbitals, which aren't counted, often outweigh it.", "The gradient at Ni1, Ni2 and Ni3 is less sure than the known error says. In our repeats of gradients over 0.3 × 10²¹ V/m² that passed our other checks, our DFT code's and VASP's sizes differed by over a quarter at 17 of 48 sites of Ni and 12 of 44 of Ir, against 4% of all others.", "At Sn, Si and P, a coarser mesh of k-points may change the gradient by up to a quarter, or by 0.04 × 10²¹ V/m² where it is small."]}, "run_times": {"this_property": ["Our DFT code, r²SCAN single point with electric field gradients (12 atoms, 1,323 k-points): 19 s on 16 vCPUs (Intel Xeon).", "Our DFT code, r²SCAN single point with electric field gradients (12 atoms, 512 k-points): 17 s on 4 vCPUs (AMD EPYC).", "Our DFT code, r²SCAN single point (12 atoms, 512 k-points): 23 s on 4 vCPUs (AMD EPYC).", "Together these used 7.7 vCPU-minutes."]}}